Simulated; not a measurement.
{"formula": "Y2CoIr4P3", "space_group": "P-4m2", "property": "magnetocrystalline anisotropy and orbital moments", "method": {"name": "r²SCAN with spin–orbit coupling, in the projected form, by second variation, summed by tetrahedra", "program": "dft", "known_error": "On 20 ferromagnetic metals in our tests, given their measured structures and orders, it had the measured easy direction for 16 and the anisotropy constant within a factor of two for 10, but another order can reverse its sign. r²SCAN has no unique form for spins that can tilt. On 60 random magnets with small cells, in the DFT code but with smearing, older PAW data and coarser k-meshes, the spin–orbit part in its multicollinear form, which we trust less, differed from the projected form's by a median of 21%, and had the other sign for 6. In the projected form, second variation came within 10% of self-consistent runs for 56 of the 58 of those that had both."}, "notes": ["With so heavy an element, second variation can be a third off a self-consistent result.", "The anisotropy is for 0 K, and includes the dipolar energy. We haven't tested the orbital moments against measurements.", "An element's sites are numbered as they come in the structure.", "The remaining notes are on the crystal's structure and ground state.", "r²SCAN puts the magnetic metals Cr, Fe and Co too low in energy beside many of their compounds, so one that has been made can seem unstable, most of all where that element is among its competing phases.", "r²SCAN can give a metal moments that are too large, or that the real one lacks, and can choose the wrong order."], "caution": "The crystal's structure or ground state is in some doubt; see the notes after the results.", "values": {"anisotropy_constant_MJ_per_m3": -0.29, "anisotropy_energy_meV_per_magnetic_atom": -0.29, "easy_plane_at_right_angles_to": "c", "direction_is_clear_of_the_k_point_error": true, "orbital_moments_μB": {"spins along c": {"Y": -0.008, "Co": 0.086, "Ir3": 0.005, "P1": 0.001, "P2": 0.003}, "spins along a": {"Y": -0.005, "Co": 0.131, "Ir3": 0.005, "P1": 0.003, "P2": -0.001}}}, "structure": {"cell": {"a": 4.032, "c": 9.804}, "sites": [["Y", "2g", 0, 0.5, 0.2458], ["Co", "1a", 0, 0, 0], ["Ir", "1c", 0.5, 0.5, 0.5], ["Ir", "1d", 0, 0, 0.5], ["Ir", "2g", 0, 0.5, 0.8699], ["P", "1b", 0.5, 0.5, 0], ["P", "2g", 0, 0.5, 0.6385]], "relaxed_in": "r²SCAN", "starting_structure": "a calculated one from the Alexandria database"}, "ground_state": {"method": "r²SCAN", "program": "dft", "energy_above_hull_meV_per_atom": 66, "magnetic_order": "antiferromagnetic", "kind_of_order_is_decided_in_this_method": false}, "notes_on_the_results": {"notes": ["In the calculated order, spins are parallel out to 9.01 Å, and opposed in all of the Co–Co pairs at 9.80 Å and in all at 10.60 Å. The real crystal's pattern can be another.", "Spin–orbit coupling is added to the collinear state by second variation. In r²SCAN the spin moments within atomic spheres are Co ±1.72, Ir3 ±0.13 μB.", "The spins lie in the plane at right angles to c. Along c they cost 0.287 meV per magnetic atom more, so K = −0.289 MJ/m³, to within about 0.143 from the k-points and how they are summed.", "In meV per magnetic atom, the energy along a less that along c is made of −0.240 from spin–orbit coupling in second variation with smearing, −0.030 from removing the smearing and −0.018 from the dipolar fields between the atoms (without a sample's shape). Half the change in each element's spin–orbit energy is Y −0.004, Co −0.409, Ir +0.067, P +0.003. That splits what two elements cause together equally between them, and would add up to the first part if second order were exact. Here the shares add up to −0.342, which is far from it, so they are at best a rough guide to which element causes the anisotropy.", "Orbital moments are means over a site's atoms, projected on orthogonalised (Löwdin) atomic orbitals, in second variation, and positive where parallel to the atom's spin.", "The dipolar part is summed over the spin density of the run without spin–orbit coupling. It leaves out each atom's field on itself, taking an atom to be all the points that lie nearest to it. With touching spheres as the atoms, it would be −0.020 meV per magnetic atom, in place of −0.018.", "In its projected form, r²SCAN sees the spin density only along the direction that is being tested, so a tilt of the spins away from that direction has no exchange field.", "The finest k-mesh has 4,374 points. The directions' energies are summed on it by tetrahedra, which have no smearing but converge more slowly with the k-mesh. The density, the spin and orbital moments and the elements' shares have a Gaussian smearing of 0.1 eV. The PAW data and the cutoff, of 627 eV, are the defaults of the DFT code.", "The remaining notes are on the crystal's structure and ground state.", "The magnetic order is undecided, since the lowest states are too close to rank with confidence."]}, "run_times": {"this_property": ["r²SCAN single point (20 atoms, 162 k-points, spin-polarised): 92 s on 8 vCPUs (Intel Xeon).", "NumPy and SciPy, dipolar sum over the spin density: 15 s on 8 vCPUs (Intel Xeon).", "r²SCAN single point with force-theorem magnetic anisotropy, continued from the converged state, 3 runs (20 atoms, 162 k-points, spin-polarised): from 2.6 min to 26 min (4,374-point k-mesh for the non-self-consistent bands) on 8 vCPUs (Intel Xeon), summing to 40 min.", "Together these used 5.6 vCPU-hours."]}}